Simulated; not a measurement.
{"formula": "Bi2InGaO6", "space_group": "P2_1/c", "property": "effective masses", "method": {"name": "r²SCAN without spin–orbit coupling or phonons, as the bare bands' conductivity masses, averaged over each edge's carriers at 300 K", "program": "The DFT code and BoltzTraP2 26.3.1", "known_error": "Without spin–orbit coupling, masses in compounds of Tl, Pb, Bi, Po or At can be far off, and in our tests on two lead chalcogenides were about four times the measured ones or more."}, "notes": ["A carrier's mass is the harmonic mean over directions.", "The distance to the next band is the least at one k-point, among the states within 0.1 eV of the edge.", "Spin–orbit coupling on its heavy atoms can change the masses markedly.", "Coordinates of k are in the reciprocal axes of the conventional cell.", "The remaining notes are on the crystal's structure and ground state.", "With spin–orbit coupling a gap in r²SCAN is usually too narrow, so it needn't be nearer the real one than the gap without."], "structure": {"cell": {"a": 5.47, "b": 5.849, "c": 9.618, "beta": 124.33}, "sites": [["Bi", "4e", 0.2329, 0.0464, 0.7425], ["In", "2a", 0, 0, 0], ["Ga", "2d", 0.5, 0, 0.5], ["O", "4e", 0.147, 0.1778, 0.4576], ["O", "4e", 0.2651, 0.7084, 0.4424], ["O", "4e", 0.3716, 0.0378, 0.2612]], "relaxed_in": "r²SCAN", "starting_structure": "a calculated one from the Alexandria database"}, "values": {"electron_mass_mₑ": 0.84, "electron_masses_by_direction_mₑ": {"at 4° from the normal to the bc plane": 0.74, "along b": 0.77, "at 4° from c": 1.1}, "electron_density_of_states_mass_mₑ": 2.2, "effective_density_of_conduction_states_at_300_K_per_cm3": 8e+19, "conduction_bottom_at": "near k = (0.3, 0.01, −0.65)", "distance_to_the_next_conduction_band_eV": 0.03, "hole_mass_mₑ": 2.1, "hole_masses_by_direction_mₑ": {"at 27° from [101]": 1.4, "along b": 2.2, "at 9° from [10−1]": 3.5}, "hole_density_of_states_mass_mₑ": 5.6, "effective_density_of_valence_states_at_300_K_per_cm3": 3.3e+20, "valence_top_at": "near k = (0.17, 0.43, −0.21)", "distance_to_the_next_valence_band_eV": 0.0}, "ground_state": {"method": "r²SCAN", "program": "dft", "energy_above_hull_meV_per_atom": 68, "magnetic_order": "none"}, "notes_on_the_results": {"notes": ["The remaining notes are on the crystal's structure and ground state.", "Without spin–orbit coupling, a wide gap in r²SCAN of an oxide of Bi is typically within about 10% of the measured edge of absorption."]}, "run_times": {"this_property": ["r²SCAN single point with band energies, 6 runs (20 atoms, 36 k-points): from 11 s (bands at 63 k-points) to 24 s (bands at 320 k-points) on 16 vCPUs (AMD EPYC), summing to 1.7 min.", "r²SCAN single point with band energies (20 atoms, 36 k-points, bands at 2 k-points): 11 s on 4 vCPUs (AMD EPYC).", "BoltzTraP2, band interpolation and Boltzmann transport (20 atoms, 8 bands, 742 irreducible k-points): 34 s on 4 vCPUs (AMD EPYC).", "Together these used 30 vCPU-minutes."]}}